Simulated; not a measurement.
{"formula": "C15H7N3S2", "space_group": "P2_1/m", "property": "refractive index and optical absorption", "method": {"name": "r²SCAN+rVV10 by independent particles, moved to HSE06's gap, without excitons, local fields, phonons or spin–orbit coupling", "program": "dft", "known_error": "In our tests on three crystals of molecules or rare-gas atoms the refractive index was 6 to 9% too high, partly because their relaxed cells are denser than the measured ones."}, "notes": ["Local fields, which are strong in a molecule or a molecular ion, would lower the index most along its bonds, and can halve the birefringence.", "The onsets rest on HSE06's gap, which is too narrow in such crystals, and leave out excitons, which lower a real edge and so take back much of that error, or reverse it. In our two tests, that gap lay 0.3 and 0.4 eV above the measured edge of absorption.", "Coordinates of k are in the reciprocal axes of the conventional cell."], "caution": "The crystal's structure or ground state is in some doubt; see the notes after the results.", "structure": {"cell": {"a": 10.231, "b": 6.633, "c": 10.536, "beta": 113.03}, "sites": [["C", "2e", 0.0126, 0.25, 0.3985], ["C", "2e", 0.0141, 0.25, 0.8583], ["C", "2e", 0.0657, 0.25, 0.6395], ["C", "2e", 0.1198, 0.25, 0.534], ["C", "2e", 0.2397, 0.25, 0.3053], ["C", "2e", 0.2644, 0.25, 0.554], ["C", "2e", 0.3164, 0.25, 0.4497], ["C", "2e", 0.3783, 0.25, 0.695], ["C", "2e", 0.465, 0.25, 0.4878], ["C", "2e", 0.6167, 0.25, 0.9422], ["C", "2e", 0.8858, 0.25, 0.754], ["C", "4f", 0.4435, 0.5687, 0.1197], ["C", "4f", 0.4375, 0.0677, 0.7572], ["H", "2e", 0.0363, 0.25, 0.9676], ["H", "2e", 0.7098, 0.25, 0.0384], ["H", "2e", 0.7843, 0.25, 0.7633], ["H", "4f", 0.3969, 0.0728, 0.0722], ["H", "4f", 0.3915, 0.5728, 0.707], ["N", "2e", 0.1895, 0.25, 0.1858], ["N", "2e", 0.5865, 0.25, 0.5165], ["N", "2e", 0.9185, 0.25, 0.2917], ["S", "2e", 0.1593, 0.25, 0.8142], ["S", "2e", 0.8846, 0.25, 0.5908]], "relaxed_in": "r²SCAN+rVV10", "starting_structure": "a measured one from the Crystallography Open Database"}, "values": {"refractive_index_at_long_wavelengths": 2.01, "electronic_permittivity": 4.05, "refractive_index_at_589_nm": 2.36, "refractive_index_at_589_nm_by_polarisation": {"along b": 1.7, "at 54° from c": 2.14, "at 31° from a": 3.05}, "birefringence_at_long_wavelengths": 0.615, "birefringence_at_589_nm": 1.349, "abbe_number": null, "onset_of_direct_absorption_at_1_per_μm_eV": 2.45, "onset_above_band_gap_eV": 0.01, "onset_of_direct_absorption_at_10_per_μm_eV": 2.46, "direct_absorption_at_589_nm_per_μm": 0, "efficiency_of_an_ideal_solar_cell_0.5_μm_thick_by_direct_absorption_percent": 11.9}, "ground_state": {"method": "r²SCAN+rVV10", "program": "dft", "energy_above_hull_meV_per_atom": 361, "magnetic_order": "none"}, "notes_on_the_results": {"notes": ["Every transition is moved up by 0.54 eV, which makes the least direct gap 2.45 eV, as in HSE06. That is also its band gap, to within 0.02 eV.", "The transition across r²SCAN+rVV10's least direct gap, at the zone-boundary point k = (0.5, 0, 0), is allowed: its Kane energy 2|p|²/m is 1.27 eV, as a mean over polarisations.", "Some polarisation reaches 1 per μm at 2.45 eV, and each has done so by 3.64 eV. But they don't all reach it at once until 4.07 eV.", "Up to 9 eV, the mean ε₂, smoothed by 0.1 eV, has peaks of 7.0 at 2.6 eV, 3.8 at 5.5 eV, 3.8 at 6.0 eV and 2.8 at 7.7 eV.", "The mean index rises by 0.7918 from 656 to 486 nm, for an Abbe number of 1.7, which doesn't count, since the crystal absorbs at or near those wavelengths.", "Sunlight (AM1.5G) offers 6.9 mA/cm² above the band gap of 2.44 eV, of which a film 500 nm thick on a mirror, with no reflection at its front, absorbs 6.0. With only the radiative loss of a perfect absorber with that gap, a film's efficiency would be 11.9%.", "The remaining notes are on the crystal's structure and ground state.", "Its volume ends 6% smaller than in the measured structure from which it began. The calculation leaves out thermal and zero-point expansion.", "In our tests on crystals of molecules, so narrow a gap in r²SCAN+rVV10 was typically 25 to 40% narrower than HSE06's, which may itself be too narrow."]}, "run_times": {"this_property": ["HSE06 single point with band energies (54 atoms, 18 k-points, bands at 8 k-points): 51 s on 32 vCPUs (Intel Xeon).", "r²SCAN+rVV10 single point with independent-particle optics (54 atoms, 32 k-points, 16-point k-mesh for the optics, 241 bands, k·p interpolation between the k-points): 30 s on 16 vCPUs (AMD EPYC).", "r²SCAN+rVV10 single point with independent-particle optics (54 atoms, 32 k-points, 1 k-point for the optics, 74 empty bands): 27 s on 16 vCPUs (AMD EPYC).", "Together these used 42 vCPU-minutes."]}}